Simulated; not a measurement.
{"formula": "Zn8O2(BO3)3(OH)3", "space_group": "R32", "property": "spin–orbit splittings at the band edges", "method": {"name": "r²SCAN with spin–orbit coupling", "program": "dft", "known_error": "In our tests on 11 semiconductors with no atom heavier than tellurium, r²SCAN's split-off energies were typically 5% under the measured ones (in Carrier and Wei, arXiv:cond-mat/0403409), while its gaps are usually too narrow, and its spin splittings have had only one test against measurement (Sakano et al., arXiv:1205.3005)."}, "notes": ["The bands, and so the gap, were made self-consistent with spin–orbit coupling, with no atom moved.", "Coordinates of k are in the reciprocal axes of the conventional cell.", "The remaining notes are on the crystal's structure and ground state.", "The gap in r²SCAN is typically 20 to 30% too narrow, by our tests."], "structure": {"cell": {"a": 8.134, "c": 17.562}, "sites": [["Zn", "6c", 0, 0, 0.4075], ["Zn", "18f", 0.0219, 0.7921, 0.7481], ["H", "9d", 0.8596, 0, 0], ["B", "9e", 0.2977, 0, 0.5], ["O", "6c", 0, 0, 0.2958], ["O", "9d", 0.7424, 0, 0], ["O", "9e", 0.4681, 0, 0.5], ["O", "18f", 0.0707, 0.501, 0.111]], "relaxed_in": "r²SCAN", "starting_structure": "a calculated one from the Materials Project"}, "values": {"r²SCAN_gap_without_the_coupling_eV": 3.03, "r²SCAN_gap_with_the_coupling_eV": 3.03, "valence_top_at": "near k = (0, 0.5, 0.87)", "conduction_bottom_at": "Γ", "valence_spin_splitting_meV": 3, "valence_spin_splitting_coefficient_α_eV_Å": "under 0.05", "conduction_spin_splitting_meV": 0, "conduction_spin_splitting_coefficient_α_eV_Å": "under 0.05"}, "ground_state": {"method": "r²SCAN", "program": "dft", "energy_above_hull_meV_per_atom": 30, "magnetic_order": "none"}, "notes_on_the_results": {"notes": ["Without the coupling, neither edge is a threefold level that lies clear of the other bands, so no split-off energy is given.", "Spins at the valence edge: the band's two branches lie 3.2 meV apart. The edge lies 0.045 Å⁻¹ from the zone-boundary point k = (0, 0.5, 1), where time reversal makes them meet, and under 1 meV higher than the band there. Near that point they have no splitting that is linear in k, or one with a coefficient under 0.05 eV Å. The fit gives about 0.036, which is too small to be resolved here.", "Spins at the conduction edge: the band's two branches lie within 1 meV of each other. Near Γ they have no splitting that is linear in k, or one with a coefficient under 0.05 eV Å."]}, "run_times": {"this_property": ["r²SCAN+SOC single point with band energies (28 atoms, 3×3×3 k-mesh, with a search for the band edges over many further k-points): 81 s on 16 vCPUs (Intel Xeon)."]}}